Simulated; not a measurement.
{"formula": "C10H14Cl3NO5", "space_group": "P2_1", "property": "refractive index and optical absorption", "method": {"name": "r²SCAN+rVV10 by independent particles, moved to HSE06's gap, without excitons, local fields, phonons or spin–orbit coupling", "program": "dft", "known_error": "In our tests on three crystals of molecules or rare-gas atoms the refractive index was 6 to 9% too high, partly because their relaxed cells are denser than the measured ones."}, "notes": ["Local fields, which are strong in a molecule or a molecular ion, would lower the index most along its bonds, and can halve the birefringence, though they hardly changed a carbonate's.", "The onsets rest on HSE06's gap, which is too narrow in such crystals, and leave out excitons, which lower a real edge and so take back much of that error, or reverse it. In our two tests, that gap lay 0.3 and 0.4 eV above the measured edge of absorption.", "Coordinates of k are in the reciprocal axes of the conventional cell.", "The remaining notes are on the crystal's structure and ground state.", "In a crystal of molecules, the gap in r²SCAN+rVV10 was typically 35 to 45% narrower than by G₀W₀ in our tests."], "structure": {"cell": {"a": 5.78, "b": 12.593, "c": 9.347, "beta": 104.82}, "sites": [["C", "2a", 0.0251, 0, 0.2466], ["C", "2a", 0.2656, 0.6899, 0.3345], ["C", "2a", 0.2783, 0.5132, 0.218], ["C", "2a", 0.3136, 0.2604, 0.5665], ["C", "2a", 0.3204, 0.5749, 0.3638], ["C", "2a", 0.3421, 0.8802, 0.3239], ["C", "2a", 0.4144, 0.8935, 0.7641], ["C", "2a", 0.4239, 0.7699, 0.363], ["C", "2a", 0.4215, 0.7941, 0.8686], ["C", "2a", 0.4353, 0.5491, 0.1194], ["H", "2a", 0.0782, 0.0294, 0.15], ["H", "2a", 0.1006, 0.0505, 0.3418], ["H", "2a", 0.0871, 0.5137, 0.1625], ["H", "2a", 0.0787, 0.7075, 0.2835], ["H", "2a", 0.0918, 0.9224, 0.6216], ["H", "2a", 0.1682, 0.4965, 0.7736], ["H", "2a", 0.2115, 0.3045, 0.6303], ["H", "2a", 0.2141, 0.8059, 0.5916], ["H", "2a", 0.2688, 0.4984, 0.5329], ["H", "2a", 0.2515, 0.1785, 0.5568], ["H", "2a", 0.272, 0.2961, 0.4559], ["H", "2a", 0.3519, 0.5352, 0.0026], ["H", "2a", 0.4913, 0.6317, 0.1361], ["H", "2a", 0.5062, 0.5626, 0.4255], ["O", "2a", 0.1058, 0.8923, 0.2778], ["O", "2a", 0.1651, 0.5333, 0.4469], ["O", "2a", 0.348, 0.4047, 0.2476], ["O", "2a", 0.3553, 0.9843, 0.8329], ["O", "2a", 0.4793, 0.9551, 0.3308], ["N", "2a", 0.246, 0.8822, 0.625], ["Cl", "2a", 0.1381, 0.7777, 0.9063], ["Cl", "2a", 0.3567, 0.3134, 0.9609], ["Cl", "2a", 0.4944, 0.6779, 0.78]], "relaxed_in": "r²SCAN+rVV10", "starting_structure": "a measured one from the Crystallography Open Database"}, "values": {"refractive_index_at_long_wavelengths": 1.66, "electronic_permittivity": 2.75, "refractive_index_at_589_nm": 1.68, "refractive_index_at_589_nm_by_polarisation": {"at 4° from c": 1.61, "nearly perpendicular to the bc plane": 1.7, "along b": 1.72}, "birefringence_at_long_wavelengths": 0.101, "birefringence_at_589_nm": 0.114, "abbe_number": 43, "onset_of_direct_absorption_at_1_per_μm_eV": 4.91, "onset_above_band_gap_eV": 0.02, "onset_of_direct_absorption_at_10_per_μm_eV": 5.33, "direct_absorption_at_589_nm_per_μm": 0, "efficiency_of_an_ideal_solar_cell_0.5_μm_thick_by_direct_absorption_percent": 0.0}, "ground_state": {"method": "r²SCAN+rVV10", "program": "dft", "energy_above_hull_meV_per_atom": 300, "magnetic_order": "none"}, "notes_on_the_results": {"notes": ["Every transition is moved up by 1.19 eV, which makes the least direct gap 4.89 eV, as in HSE06. That is also its band gap.", "The transition across r²SCAN+rVV10's least direct gap, at the zone-boundary point k = (0.5, 0, 0), is weak: its Kane energy 2|p|²/m is 0.08 eV, as a mean over polarisations. That is summed over the 2 transitions within about 0.03 eV of the lowest. The first transition at that point whose mean Kane energy is 1 eV or more lies 2.97 eV higher.", "Some polarisation reaches 1 per μm at 4.89 eV, and at 5.32 eV all of them do, a spread of 0.43 eV. The first polarisation lies perpendicular to the ab plane and the last at 25° from c, 8° apart. In between, the strongest absorption falls back to 0.38 per μm, at 5.26 eV.", "Up to 12 eV, the mean ε₂, smoothed by 0.1 eV, has 6 peaks, of which the lowest in energy and the most prominent are 2.4 at 5.5 eV, 1.2 at 6.8 eV, 1.9 at 9.6 eV and 3.4 at 11.7 eV."]}, "run_times": {"this_property": ["HSE06 single point with band energies (66 atoms, 8 k-points, bands at 5 k-points): 44 s on 32 vCPUs (Intel Xeon).", "r²SCAN+rVV10 single point with independent-particle optics (66 atoms, 36 k-points, 18-point k-mesh for the optics, 269 bands, k·p interpolation between the k-points): 2.7 min on 16 vCPUs (Intel Xeon).", "r²SCAN+rVV10 single point with independent-particle optics (66 atoms, 36 k-points, 1 k-point for the optics, 100 empty bands): 98 s on 16 vCPUs (Intel Xeon).", "Together these used 93 vCPU-minutes."]}}